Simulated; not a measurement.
{"formula": "CoCO3", "space_group": "R-3c", "property": "relaxed structure and ground state", "method": {"name": "RPBE", "program": "dft", "in_general": "The crystal is relaxed with density functional theory in a plane-wave PAW code, using RPBE, a GGA functional, with spin. DFT starts from a learned potential's guess (PET-MAD or PET-OMat) where that lies near the starting structure, and from the starting structure too where the guess goes far. A few collinear magnetic orders are tried wherever a moment survives, and the relaxation keeps the starting symmetry unless such an order lowers it. All this is at 0 K, for perfectly ordered crystals, without zero-point energy, spin–orbit coupling, a Hubbard U or long-range dispersion forces."}, "values": {"volume_Å3_per_atom": 10.02, "density_g_per_cm3": 3.94, "formation_energy_eV_per_atom": -0.976, "band_gap_eV": 0.71, "least_direct_gap_eV": 0.84, "magnetic_order": "antiferromagnetic", "net_spin_moment_μB_per_formula_unit": 0.0, "largest_atomic_spin_moment_μB": 2.53}, "structure": {"cell": {"a": 4.746, "c": 15.419}, "sites": [["Co", "6b", 0, 0, 0], ["C", "6a", 0, 0, 0.25], ["O", "18e", 0.2741, 0, 0.25]], "relaxed_in": "RPBE", "starting_structure": "a measured one from the Crystallography Open Database", "before_relaxation": {"space_group": "R-3c", "cell": {"a": 4.662, "c": 14.963}, "sites": [["Co", "6b", 0, 0, 0], ["C", "6a", 0, 0, 0.25], ["O", "18e", 0.2766, 0, 0.25]]}}, "measured": ["Measured at an unlisted temperature: a = 4.662 Å and c = 14.963 Å (Pertlik, Acta Crystallographica C, 1986; COD 9007713). The relaxed volume is 6.8% larger. In the measured cell, the relaxed fractional coordinates put every atom within 0.02 Å of its measured place."], "notes_on_the_results": {"notes": ["Relaxed CoCO₃: space group R-3c, 10 atoms in the primitive cell, 10.02 Å³ per atom, 3.94 g/cm³", "Neighbours: Co has 6 O at 2.16 Å [CoO₆ octahedron]. C has 3 O at 1.30 Å. O has 1 C at 1.30 Å and 2 Co at 2.16 Å. The shortest Co–Co distance is 3.76 Å.", "Formation energy: −0.976 eV per atom, from ferromagnetic hcp Co (space group P6_3/mmc), graphite (space group P6_3/mmc) and O₂ molecules.", "Magnetism: antiferromagnetic, with no net moment. Spins are opposed in all of the Co–Co pairs at 3.76 Å and in none at 4.75 Å. The spins form alternating (001) layers, 2.6 Å apart. The moments within atomic spheres, whose radii are about 0.4 of each atom's shortest bond and so grow with it, are Co ±2.53 μB.", "This is the lowest state found from seven collinear starts. On the structure relaxed from parallel spins, rougher runs with fewer k-points give the states these energies in meV per Co, by the share of Co–Co pairs that are opposed: this order (all at 3.76 Å and none at 4.75 Å), −20; 2/3 at 3.76 Å and 2/3 at 4.75 Å, −11.7; half at 3.76 Å and 2/3 at 4.75 Å, −11.0; half at 3.76 Å and none at 4.75 Å, −10.4; parallel, 0. With the full k-points, and relaxed only where that promised a gain, this state lies 20 meV per Co below parallel spins. Relaxing this order promised next to no gain, so its structure is the one to which the parallel start relaxed. The list leaves out further states, from −10.2 up.", "Band gap (RPBE): 0.71 eV, indirect, from the zone-boundary point k = (0, 0.5, 1) to the zone-boundary point k = (0, 0, 1.5). The least direct gap is 0.84 eV, at the zone-boundary point k = (0, 0.5, 1). Here k is in the reciprocal axes of the conventional cell."]}, "run_times": {"this_calculation": ["RPBE single point, 11 runs: from 2 s (10 atoms, 128 k-points, light settings) to 51 s (10 atoms, 432 k-points, spin-polarised) on 4 vCPUs, summing to 2.5 min.", "RPBE relaxation (10 atoms, 200 k-points, spin-polarised, 7 steps): 49 s on 4 vCPUs (Intel Xeon).", "RPBE single point with band energies (10 atoms, 432 k-points, bands at 247 k-points, spin-polarised): 8 s on 16 vCPUs (AMD EPYC).", "RPBE single point with band energies (10 atoms, 432 k-points, bands at 34 k-points, spin-polarised): 43 s on 4 vCPUs (Intel Xeon).", "Together these used 18 vCPU-minutes."]}}